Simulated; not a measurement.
{"formula": "Rb3Sr2PaO6", "space_group": "C2/m", "property": "electric field gradients and quadrupole couplings", "method": {"name": "r²SCAN", "program": "dft", "known_error": "In our tests on 74 crystals, 83 quadrupole couplings of various elements lay typically 10% from the measured ones, and within 25% four times in five, though small ones can be far off."}, "notes": ["The gradients are for atoms at rest. Vzz is the tensor's principal value of largest size. A coupling is the size of eQVzz/h, for the isotope's tabulated quadrupole moment Q (Stone, IAEA, INDC(NDS)-0833, 2021). A site's number counts its element's sites in the structure's order. The gradients are calculated with harder PAW data than usual, which can change the gradients at elements other than Pa by about a tenth.", "Spin–orbit coupling is left out, which can move the gradients at and beside Pa. In our tests it moved some heavy elements' by next to nothing, and Bi's in Bi₂Se₃ by over half.", "The remaining notes are on the crystal's structure and ground state.", "Few compounds of Pa have been made, so a missing competing phase is likelier than usual.", "Where empty 5f levels set the gap, that in r²SCAN can be far narrower than a hybrid functional's, and we haven't tested it against measurement.", "With spin–orbit coupling a gap in r²SCAN is usually too narrow, so it needn't be nearer the real one than the gap without."], "caution": "Some of these results are doubtful; see the notes after them.", "values": {"sites": {"Rb1": {"Vzz_1e21_V_per_m2": -11.9, "asymmetry": 0.1, "isotope": "87Rb", "quadrupole_coupling_size_MHz": 38.3, "highest_NQR_line_MHz": 19.2}, "Rb2": {"Vzz_1e21_V_per_m2": -9.71, "asymmetry": 0.12, "isotope": "87Rb", "quadrupole_coupling_size_MHz": 31.3, "highest_NQR_line_MHz": 15.7}, "Sr": {"Vzz_1e21_V_per_m2": 8.46, "asymmetry": 0.04, "isotope": "87Sr", "quadrupole_coupling_size_MHz": 62.4, "highest_NQR_line_MHz": 10.4}, "Pa": {"Vzz_1e21_V_per_m2": 29.3, "asymmetry": 0.03, "Vzz_axis": "at 57° to its shortest bond (to O)"}, "O1": {"Vzz_1e21_V_per_m2": 0.23, "asymmetry": 0.76, "isotope": "17O", "quadrupole_coupling_size_MHz": 0.145, "highest_NQR_line_MHz": 0.04}, "O2": {"Vzz_1e21_V_per_m2": 0.22, "asymmetry": 0.83, "isotope": "17O", "quadrupole_coupling_size_MHz": 0.136, "highest_NQR_line_MHz": 0.037}}}, "structure": {"cell": {"a": 6.362, "b": 11.004, "c": 6.841, "beta": 108.03}, "sites": [["Rb", "2a", 0, 0, 0], ["Rb", "4g", 0, 0.3295, 0], ["Sr", "4h", 0, 0.1665, 0.5], ["Pa", "2d", 0, 0.5, 0.5], ["O", "4i", 0.2688, 0, 0.6846], ["O", "8j", 0.2079, 0.3533, 0.6831]], "relaxed_in": "r²SCAN", "starting_structure": "a calculated one from the Alexandria database"}, "ground_state": {"method": "r²SCAN", "program": "dft", "energy_above_hull_meV_per_atom": 0, "magnetic_order": "none"}, "notes_on_the_results": {"notes": ["Where the asymmetry is near 1, Vzz's sign and axis say little."]}, "run_times": {"this_property": ["r²SCAN single point with electric field gradients (12 atoms, 180 k-points, 800 eV cutoff): 75 s on 4 vCPUs (Intel Xeon)."]}}